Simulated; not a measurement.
{"title": "Diffusion of Cr through RhAl, by Al vacancies", "series": ["Cr in intermetallic compounds, on a host atom's site", "Guests in RhAl, on the Al site"], "method": "Plane-wave PAW DFT in our DFT code, in a neutral periodic cell of the ideal crystal, of fixed size, at 0 K, with no zero-point energy or spin–orbit coupling. The learned potential PET-OMat-S 1.0 proposed starting structures, and gives none of the values. r²SCAN relaxed them with quicker settings: a 2×2×2 k-mesh, a smearing of 0.2 eV, coarser grids, larger cores for a host's late metals, and plane waves that fade out around 390 eV. r²SCAN's energies are single points at those structures, on a 8×8×8 mesh (interpolated from a coarser one) with that cutoff at 510 eV and a search for lower electronic and magnetic states, and are extrapolated from a smearing of 0.1 eV to none. PBEsol, RPBE and optB86b-vdW gave single points on the coarse mesh, with spin only where r²SCAN has moments and with those structures stretched to each one's own lattice, and take r²SCAN's correction for the mesh.", "search": "The potential found 14 forms and tried 58 paths between them. r²SCAN then made 14 relaxations, screened the saddles that could matter by single points, and made 5 climbing-image elastic bands, from bent starts. No saddle's vibrations were calculated. The search allows one vacancy, within 5.4 Å of the guest, and at most one host atom on a wrong site, so it leaves out clusters of vacancies. This is diffusion through the perfect lattice, while in a real film grain boundaries are often much faster.", "definitions": "The migration barrier is the highest saddle of the lowest path found on which the guest can travel without end, over the defect's lowest form. The pair has to travel as a whole, so the vacancy must also get round the guest, or leave it and come back. A binding energy is positive where the two attract. The activation energies are the highest saddle over the lone guest on its site, with and without the cost of making the vacancy, and hold at low temperature while few guests are paired. But where a vacancy costs less than the binding energy, most guests on these sites are paired in equilibrium, so the one with equilibrium vacancies counts from the pair, and equals the migration barrier. Clusters aren't allowed for. A guest that prefers another sort of site has to pay that difference too. A removed host atom goes to a reservoir at either of two limits. Each is where the host meets that pure element (face-centred cubic Rh; face-centred cubic Al) or, if that comes first, where the other element's vacancies cost nothing. Each method has its own limits, which are named as in r²SCAN. These are outer bounds, which ignore antisites, the host's other compounds and any that the guest would form. A relaxation volume is by how much the defect would swell a free crystal, and directions are on the conventional cell's three axes.", "known_errors": "Against measurements, the main method's activation energies with equilibrium vacancies, taken at a pure element's chemical potential or midway between the two and not at these records' narrower limits, were 51% off on average (2.25 eV, and at worst 101% too high, for Mo in MoSi₂) for 10 cases in TiC, ZrC, NbC, NiAl, MoSi₂, TiSi₂, CoSi₂ and TiN, and 9 were too high. That misses our mark for the values. The other functionals erred alike. The cell's size and the search's limits explain a part. The rest, which wasn't tested, is probably that real samples are off stoichiometry, and diffuse by clusters of defects or along boundaries. So diffusion in a real film may be many decades faster. The barrier wasn't checked apart from the other terms. In tests, a final mesh 1.6 times as dense moved 9 barriers by 0.01 eV on average (0.4% of their size, and 0.03 eV at most), and 21 vacancies' formation energies by 0.03 eV on average (1.4% of their size, and 0.13 eV at most). Cells of twice the size moved 14 barriers by 0.09 eV on average (3.0% of their size, and 0.39 eV at most), and 12 vacancies' formation energies by 0.07 eV on average (2.3% of their size, and 0.29 eV at most). VASP in our DFT code's place moved 7 barriers by 0.01 eV on average (0.3% of their size, and 0.02 eV at most), and 4 vacancies' formation energies by 0.01 eV on average (0.3% of their size, and 0.02 eV at most). The search can miss a lower path or form. Of 53 routes that a test searched again, twice as hard and with other potentials, 4 ended with a saddle or a resting form over 0.1 eV lower, and 2 with one that much higher, by up to 23% of the barrier. Binding energies are less sure in proportion. The denser mesh moved 7 of them by 0.03 eV on average (9% of their size, and 0.06 eV at most), and the larger cells moved 10 by 0.04 eV (10%, and 0.14 eV at most).", "host": {"name": "RhAl", "structure": "CsCl type", "space_group": "Pm-3m (221)", "r²SCAN lattice constants, Å": [2.979, 2.979, 2.979], "r²SCAN bulk modulus, GPa": 213, "supercell": "108 sites, at least 12.64 Å from their images", "formation energy, eV per atom": {"r²SCAN": -1.16, "PBEsol": -1.09, "RPBE": -1.06, "optB86b-vdW": -1.07}, "r²SCAN mean Bader charges, e": {"Rh": -2.15, "Al": 2.15}, "r²SCAN chemical potentials, in eV from the pure elements'": {"Rh-rich (where Al vacancies cost nothing)": {"Rh": -0.2, "Al": -2.13}, "Al-rich (where Rh vacancies cost nothing)": {"Rh": -1.99, "Al": -0.34}}}, "values": {"migration barrier, eV": {"r²SCAN": 2.94, "PBEsol": 2.99, "RPBE": 2.68, "optB86b-vdW": 2.83}, "vacancy's formation energy, eV": {"against pure Al": {"r²SCAN": 2.13, "PBEsol": 2.22, "RPBE": 1.89, "optB86b-vdW": 2.02}, "Rh-rich (where Al vacancies cost nothing)": {"r²SCAN": 0.0, "PBEsol": 0.05, "RPBE": 0.0, "optB86b-vdW": 0.0}, "Al-rich (where Rh vacancies cost nothing)": {"r²SCAN": 1.78, "PBEsol": 1.98, "RPBE": 1.59, "optB86b-vdW": 1.73}}, "activation energy with equilibrium vacancies, eV": {"Rh-rich (where Al vacancies cost nothing)": {"r²SCAN": 3.01, "PBEsol": 3.08, "RPBE": 2.73, "optB86b-vdW": 2.88}, "Al-rich (where Rh vacancies cost nothing)": {"r²SCAN": 4.79, "PBEsol": 5.02, "RPBE": 4.32, "optB86b-vdW": 4.61}}, "binding energy of the lowest pair, eV": {"r²SCAN": -0.07, "PBEsol": -0.04, "RPBE": -0.05, "optB86b-vdW": -0.05}, "activation energy at a fixed concentration of vacancies, eV": {"r²SCAN": 3.01, "PBEsol": 3.04, "RPBE": 2.73, "optB86b-vdW": 2.88}, "r²SCAN binding energy of a pair 5.16 Å apart, eV": -0.07, "the path's highest hop that moves the guest": {"in which": "the guest moves 2.88 Å", "its top over the lowest pair, eV": {"r²SCAN": 2.94, "PBEsol": 2.99, "RPBE": 2.68, "optB86b-vdW": 2.83}}, "directions": "That barrier is for travel in all three dimensions.", "agreement": "r²SCAN, PBEsol, RPBE and optB86b-vdW put the migration barrier from 2.68 to 2.99 eV, a spread of 11% of r²SCAN's value."}, "rates": {"about": "Each is log₁₀ of a rate in s⁻¹, as ν exp(−E/kT) with that functional's energy. ν is 5.5 THz, the frequency in a sine-shaped well of the limiting hop's r²SCAN height, length and mass. That leaves out the entropy and the number of equivalent hops, which can add two or more decades, and an error of 0.1 eV is 0.75 decades at 400 °C.", "one pair's passages over the highest saddle": {"100 °C": {"r²SCAN": -26.9, "PBEsol": -27.7, "RPBE": -23.4, "optB86b-vdW": -25.4}, "400 °C": {"r²SCAN": -9.3, "PBEsol": -9.7, "RPBE": -7.3, "optB86b-vdW": -8.4}, "800 °C": {"r²SCAN": -1.1, "PBEsol": -1.3, "RPBE": 0.2, "optB86b-vdW": -0.5}}}, "the lowest form, in r²SCAN": {"form": "The guest is on a site of Al, 0.03 Å from its centre. Empty site: Al (5.1 Å from the guest).", "guest's nearest atoms' distances, Å": {"Rh": [2.59, 2.61, 2.61, 2.61, 2.62, 2.62, 2.62, 2.64], "Al": [2.94, 2.94, 2.94, 2.97, 2.97, 2.97]}, "guest's Bader charge, e": 0.91, "guest's Bader volume, Å³": 9.9, "guest's moment, μB": 3.12, "relaxation volume, Å³": -4.6, "atoms around the guest (x y z from it, Å)": "Rh 1.50 -1.50 1.49; Rh 1.50 -1.50 -1.53; Rh 1.50 1.53 1.50; Rh -1.53 -1.50 1.50; Rh -1.53 1.53 1.49; Rh 1.49 1.53 -1.52; Rh -1.53 -1.49 -1.52; Rh -1.52 1.52 -1.52; Al -0.01 0.00 2.94; Al 2.94 0.01 0.00; Al -0.01 -2.94 0.00; Al -0.02 0.02 -2.97; Al -0.02 2.97 -0.02; Al -2.97 0.02 -0.02"}, "the highest saddle, in r²SCAN": {"on a hop in which": "the guest moves 2.88 Å", "guest's nearest atoms' distances, Å": {"Rh": [2.37, 2.38, 2.38, 2.38]}, "guest's Bader charge, e": 0.89, "guest's Bader volume, Å³": 12.3, "guest's moment, μB": 3.3, "relaxation volume, Å³": 2.9, "atoms around the guest (x y z from it, Å)": "Rh -1.68 0.00 -1.67; Rh 1.70 0.00 -1.67; Rh -1.67 0.00 1.69; Rh 1.68 0.00 1.69; Al 0.01 1.47 -2.93; Al 0.01 -1.47 -2.93; Al -2.94 1.48 0.01; Al -2.94 -1.48 0.01; Al 2.95 -1.48 0.01; Al 2.95 1.48 0.01; Al 0.01 1.48 2.95; Al 0.01 -1.48 2.95"}, "path": {"about": "Energies here are r²SCAN's with the quicker settings, over form A, which is the lowest with the final ones. These hops can be repeated without end, and each round advances the guest by 2.11 Å along [1 1 0] on average.", "forms": {"A": {"energy, eV": 0.0, "form": "The guest is on a site of Al, 0.03 Å from its centre. Empty site: Al (5.1 Å from the guest)."}, "B": {"energy, eV": 0.02, "form": "The guest is on a site of Al, 0.02 Å from its centre. Empty site: Al (4.2 Å from the guest)."}, "C": {"energy, eV": 0.18, "form": "The guest is on a site of Al, 0.05 Å from its centre. Empty site: Al (2.9 Å from the guest)."}}, "hops": [{"from": "A", "to": "B", "in which": "an atom of Al moves 2.87 Å", "top, eV": 2.22}, {"from": "B", "to": "C", "in which": "an atom of Al moves 2.86 Å", "top, eV": 2.2}, {"from": "C", "to": "C", "in which": "the guest moves 2.88 Å", "top, eV": 2.93}, {"from": "C", "to": "B", "in which": "an atom of Al moves 2.86 Å", "top, eV": 2.2}, {"from": "B", "to": "A", "in which": "an atom of Al moves 2.87 Å", "top, eV": 2.22}]}, "run_times": ["r²SCAN relaxation of the perfect supercell, in our DFT code (108 atoms): 87 s on 16 vCPUs (AMD EPYC).", "r²SCAN single points at the full cutoff, on the fine mesh with a search for lower electronic states, and on the coarse mesh, in our DFT code, 6 runs (107 to 108 atoms): 35 to 50 s each on one H100.", "single points in PBEsol, RPBE, optB86b-vdW, in our DFT code, 4 runs (107 to 108 atoms): 10 to 64 s each on one H100.", "relaxations of a reference crystal or molecule in each functional, in our DFT code, 8 runs (1 to 2 atoms): 6 to 24 s each on 8 vCPUs (AMD EPYC, Intel Xeon).", "a search for forms and paths with the learned potential PET-OMat-S 1.0, which only proposes structures (107 atoms): 600 s on 8 vCPUs (AMD EPYC).", "a stretch of the search for the lowest path, which is many r²SCAN relaxations and elastic bands, in our DFT code (107 atoms): 221 s on one H100.", "a search for single sites' forms with the learned potential PET-OMat-S 1.0, which only proposes structures, 2 runs (107 to 108 atoms): 43 to 154 s each on 4 vCPUs (AMD EPYC, Intel Xeon).", "r²SCAN relaxations of one site, in our DFT code, 2 runs (107 to 108 atoms): 57 to 207 s each on 8 vCPUs (AMD EPYC, Intel Xeon 6975P-C)."]}